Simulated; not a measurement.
{"what": "The passage of one Al atom through monolayer 1H-WSe₂ with one W vacancy.", "series": ["Metals through monolayer 1H-WSe₂ with one W vacancy (the metal changes)", "Al through openings in monolayer 1H-WSe₂ (the opening changes)", "Al through sheets with one metal vacancy (the sheet changes)"], "method": "Plane-wave PAW DFT in our DFT code, with a smooth cutoff about 450 eV, Gaussian smearing of 0.01 eV, a dipole correction and a search for lower electronic states at each minimum and top. Structures, and every value that names no other method, are from r²SCAN+rVV10 on Γ alone, at its own lattice constant. The values of HSE06+rVV10, rev-vdW-DF2, RPBE are single points at those structures, and not their own minima or saddles. HSE06's rVV10 has our DFT code's own fitted damping. RPBE has no dispersion. Each value under energies includes the change that r²SCAN+rVV10 gave on a Γ-centred 3×3 k-mesh. The periodic cell is neutral, with one guest, and the sheet free-standing, with no substrate, metal film or field. Energies are static, with no zero-point or thermal terms, and with collinear spin and no spin–orbit coupling.", "search": "The learned potential PET-MAD-S 1.6 proposed the structures: it dropped the atom on up to ten spots of each face (or of one, where they're alike) and put it at 16 random places in the sheet, all within 2.5 Å of the defect's middle. The minima and tops given here were then relaxed in r²SCAN+rVV10, with every atom free and the cell fixed, the tops by a climbing elastic band. The atom was also dropped into the widest channel in r²SCAN+rVV10 itself. The path is the lowest over all those hops, which may be joined through copies by symmetry. Hops that looked far lower than the highest weren't climbed. No path was tried on which the atom stays behind in place of one of the sheet's, so a lower route may exist.", "lab_check": "The barriers are unchecked, as we found no measured one for a metal's passage through a known opening. Against related measurements, mostly on supported sheets or bulk crystals, r²SCAN+rVV10 missed two of our marks. Taking a top under the free atom's energy plus 0.3 eV as passable, it gave 4 of 5 reported outcomes (3 of them inferred with DFT's help), but not the only one that was blocked, Au at bilayer silica. For K on graphene it gave a binding 46% (0.46 eV) stronger, and a height just over 7% lower, than those on graphite, against marks of 25% and 7%. It met our marks on 6 bond lengths in graphene's holes (1.2% off on average; 4 are EXAFS fits of N-doped carbon powders) and on adatoms' sites and magnetism (5 of 6 right, but not Co's site).", "known_errors": "The search can miss a lower path or minimum. A second one, with other random starts and twice the effort, moved 5 of 58 random cases' barriers by over 0.1 eV: one down by 0.4 eV (53%), and four up by 8 to 14%. Another learned potential led DFT to a barrier over 0.1 eV lower in 2 of 27 (by 4 to 5%), and to such a deeper minimum in 1 of 28 (by 7% of its binding). Cells about twice as large moved 10 barriers by 0.05 eV on average (1.5% of their mean, but 45% of the smallest), and their binding energies by up to 7%, though the cases that depend most on the k-mesh weren't among them. In 4 cases VASP, on the same structures, differed by up to 0.02 eV in the barrier (at most 8%) and up to 0.13 eV in the binding energy (29% of that one).", "definitions": "A minimum counts if the guest has pulled none of the sheet's atoms from its place and lies within 3.3 Å of the defect's axis, or else only where no other was found. A landing is the lowest such one that an atom dropped from that side relaxed into, which can lie within the sheet, or at which the proposed paths stopped at over 2.2 Å from the middle on that side, if the way from there has the same top. A barrier is the path's top over that landing, so it leaves out the energy to get away again afterwards. The binding energy is the free atom's and the empty sheet's, less that of the deepest minimum that counts, which needn't lie on the path. A height is over the sheet's middle plane, as that lies about the atom. The solid metal is fcc Al.", "empty_sheet": {"cell": "W26Se54", "unstrained_lattice_constant_A": 3.299, "faces_are_alike": false, "widest_straight_channel_radius_to_the_nuclei_A": 1.87, "cell_moment_muB": {"r²SCAN+rVV10": 0.0, "HSE06+rVV10": 0.0, "rev-vdW-DF2": 0.0, "RPBE": 0.0}, "highest_filled_and_lowest_empty_level_from_the_upper_vacuum_eV": {"r²SCAN+rVV10": [-5.15, -4.73], "HSE06+rVV10": [-5.41, -4.64]}, "about": "This is the lowest form that was found from starts near the plain cut. One whose atoms have hopped to other sites could be lower.", "largest_move_as_the_opening_relaxed_A": 0.28}, "free_atom_moment_muB": {"r²SCAN+rVV10": 1.0, "HSE06+rVV10": 1.0, "rev-vdW-DF2": 1.0, "RPBE": 1.0}, "outcome": "From above the atom relaxes as far as it does from below, so no barrier was found on the way in. What holds it back is the depth of its minimum. In r²SCAN+rVV10 the opening holds the atom 6.0 eV more tightly than the perfect sheet does, so getting away costs more than passing.", "energies": {"barrier_from_above_eV": {"r²SCAN+rVV10": 0.0}, "barrier_from_below_eV": {"r²SCAN+rVV10": 0.0}, "binding_energy_eV": {"r²SCAN+rVV10": 6.91, "HSE06+rVV10": 7.45, "rev-vdW-DF2": 6.09, "RPBE": 5.74}, "deepest_minimum_over_the_solid_metal_eV": {"r²SCAN+rVV10": -3.17}, "deepest_minimum_over_an_adatom_on_the_perfect_sheet_eV": {"r²SCAN+rVV10": -5.95, "HSE06+rVV10": -6.41, "rev-vdW-DF2": -5.2, "RPBE": -5.36}}, "agreement": {"binding_energy": "The 4 functionals span 1.71 eV (25% of r²SCAN+rVV10's value), and agree on the sign."}, "landing_from_above": {"height_A": 0.0, "nearest_neighbours_A": {"Se": [2.54, 2.54, 2.54, 2.54, 2.54, 2.54]}, "guest_hirshfeld_moment_muB": 0.08, "guest_bader_charge_e": 2.27, "largest_move_of_a_sheet_atom_A": 0.28, "cell_moment_muB": {"r²SCAN+rVV10": 3.0, "HSE06+rVV10": 3.0, "rev-vdW-DF2": 3.0, "RPBE": 3.0}, "highest_filled_and_lowest_empty_level_from_the_upper_vacuum_eV": {"r²SCAN+rVV10": [-5.2, -4.65], "HSE06+rVV10": [-5.44, -4.51]}}, "structures": {"about": "Cartesian positions in Å, from r²SCAN+rVV10, of the guest and of 24 of the sheet's atoms about its way.", "cell": [[14.846, 8.572, 0.0], [-14.846, 8.572, 0.0], [0.0, 0.0, 17.0]], "empty": ["W 3.34 -0.06 0.00", "Se 5.00 -0.96 -1.69", "Se -3.28 1.87 1.69", "Se -3.23 1.89 -1.60", "Se 1.62 -0.92 1.52", "Se 1.77 -1.02 -1.77", "W -1.61 2.90 0.11", "Se 0.00 2.09 1.87", "Se 0.00 1.78 -1.42", "Se -1.64 4.77 -1.61", "W 1.61 2.90 0.11", "Se 3.28 1.87 1.69", "Se 3.23 1.90 -1.60", "Se 1.64 4.77 -1.61", "W -1.73 -2.85 -0.11", "Se 0.00 -3.72 1.54", "Se 0.00 -3.79 -1.74", "W 1.73 -2.85 -0.12", "Se 3.31 -3.81 1.62", "Se -3.31 -3.81 1.62", "Se -4.99 -0.96 -1.69", "W -3.34 -0.06 0.00", "Se -1.63 -0.92 1.52", "Se -1.76 -1.02 -1.76"], "landing_from_above": ["Al 0.00 0.00 0.00", "W 3.40 -0.03 0.00", "Se 4.99 -0.97 -1.69", "Se -3.29 1.90 1.65", "Se -3.29 1.90 -1.65", "Se 1.69 -0.98 1.63", "Se 1.69 -0.98 -1.63", "W -1.68 2.96 0.00", "Se 0.00 1.95 1.63", "Se 0.00 1.95 -1.63", "Se -1.65 4.81 -1.69", "W 1.68 2.96 0.00", "Se 3.29 1.90 1.65", "Se 3.29 1.90 -1.65", "Se 1.65 4.81 -1.69", "W -1.73 -2.93 0.00", "Se 0.00 -3.80 1.65", "Se 0.00 -3.80 -1.65", "W 1.73 -2.93 0.00", "Se 3.34 -3.84 1.69", "Se -3.34 -3.84 1.69", "Se -4.99 -0.97 -1.69", "W -3.40 -0.03 0.00", "Se -1.69 -0.98 1.63", "Se -1.69 -0.98 -1.63"]}, "run_times": ["relaxation with r²SCAN+rVV10 in our DFT code (3 atoms): 8 s on 8 vCPUs (AMD EPYC).", "starting structures, relaxed by the learned potential PET-MAD-S 1.6 (80 atoms): 45 s on 4 vCPUs (AMD EPYC).", "r²SCAN+rVV10 relaxations in our DFT code, with searches for lower electronic states, 27 runs (80 to 81 atoms): 159 to 1,409 s each on 16 vCPUs (AMD EPYC, Intel Xeon).", "a search for resting places and paths, by the learned potential PET-MAD-S 1.6 (81 atoms): 164 s on 8 vCPUs (AMD EPYC).", "single points in our DFT code, with searches for lower electronic states, by r²SCAN+rVV10, rev-vdW-DF2, RPBE, 4 runs (1 to 81 atoms): 148 to 1,722 s each on 16 vCPUs (AMD EPYC, Intel Xeon).", "HSE06+rVV10 single point in our DFT code, started from r²SCAN+rVV10's, with searches for lower electronic states, 4 runs (1 to 81 atoms): 21 to 69 s each on one H200.", "r²SCAN+rVV10 relaxation of the solid metal in our DFT code (1 atoms): 6 s on 8 vCPUs (AMD EPYC)."]}